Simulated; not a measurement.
{"formula": "V2NiPt5", "space_group": "Pbam", "property": "plasma frequency and Fermi velocity", "method": {"name": "r²SCAN", "program": "The DFT code and BoltzTraP2 26.3.1", "known_error": "In our tests on 28 metals, its plasma frequencies missed the measured ones by 13% in the median and were mostly too high, most of all in the magnets Fe and FeSn, at 1.7 and 2.6 times the measured."}, "notes": ["BoltzTraP2 interpolated the bands from 7344 irreducible k-points. The sums over the Fermi surface are at 300 K, without spin–orbit coupling. The plasma frequency is Drude's, unscreened. All electrons are taken to have one mean free path λ, which isn't calculated. Correlations that make electrons heavier are left out.", "These are the figures of the magnetic order that is given, and can change much with that order.", "The remaining notes are on the crystal's structure and ground state.", "r²SCAN can give a metal moments that are too large, or that the real one lacks, and can choose the wrong order."], "values": {"plasma_frequency_eV": 3.45, "rms_fermi_velocity_1e5_m_per_s": 2.66, "resistivity_times_mean_free_path_1e-16_ohm_m2": 13.1, "lowest_plasma_frequency_eV": 3.25, "highest_plasma_frequency_eV": 3.63, "resistivity_times_mean_free_path_along_best_axis_1e-16_ohm_m2": 12.1, "resistivity_times_mean_free_path_along_worst_axis_1e-16_ohm_m2": 14.7, "spin_polarisation_of_current_percent": 45}, "structure": {"cell": {"a": 5.439, "b": 10.853, "c": 3.866}, "sites": [["V", "4g", 0.2439, 0.3749, 0], ["Ni", "2b", 0, 0, 0.5], ["Pt", "2d", 0, 0.5, 0.5], ["Pt", "4g", 0.2337, 0.1178, 0], ["Pt", "4h", 0.0126, 0.7538, 0.5]], "relaxed_in": "r²SCAN", "starting_structure": "a calculated one from the Alexandria database"}, "ground_state": {"method": "r²SCAN", "program": "dft", "energy_above_hull_meV_per_atom": 26, "magnetic_order": "ferrimagnetic"}, "notes_on_the_results": {"notes": ["The plasma frequency is 3.63 eV along c, 3.47 along a and 3.25 along b, with a root mean square of 3.45.", "The resistivity times λ is 12.1 × 10⁻¹⁶ Ω m² along c, 12.9 along a and 14.7 along b, with a harmonic mean of 13.1.", "The mean plasma frequency is 2.94 eV for the majority spin and 1.81 eV for the minority spin, which add in squares. In these sums the two spins have 0.85 and 0.07 states per eV and atom, with root-mean-square velocities of 2.36 and 4.98 × 10⁵ m/s. With one relaxation time, the current's spin polarisation is 45%, in favour of the majority spin."]}, "run_times": {"this_property": ["r²SCAN single point with band energies, 45 runs (16 atoms, 420 k-points, spin-polarised): from 39 s (bands at 319 k-points) to 2.8 min (bands at 320 k-points) on 16 vCPUs, summing to 75 min.", "BoltzTraP2, band interpolation and Boltzmann transport, 5 runs (16 atoms, 27 bands): from 8 s (70 irreducible k-points) to 48 s (2,736 irreducible k-points) on 4 vCPUs (Intel Xeon), summing to 1.7 min.", "BoltzTraP2, band interpolation and Boltzmann transport (16 atoms, 27 bands, 7,344 irreducible k-points): 3.5 min on 32 vCPUs (Intel Xeon).", "Together these used 22 vCPU-hours."]}}